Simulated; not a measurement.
{"formula": "NaZnPO4", "space_group": "P2_1/c", "property": "point defect", "of": {"defect": "interstitial H"}, "method": {"name": "r²SCAN supercell at one k-point, searched from several starting structures in PBEsol, corrected for its size, and set against HSE06's band edges", "program": "VASP 6.6.1, with our DFT code for the band edges and the permittivity, and pydefect 0.10.1 for the correction", "known_error": "Hydrogen's levels were 0.07 eV from measured ones on average in eight semiconductors, though in wide gaps it came out deep where a shallow state is also seen; formation energies were 0.5 eV off for Schottky and Frenkel pairs, nearly all in halides, and a like calculation of neutral oxygen vacancies was 0.8 eV off."}, "notes": ["Charges from +1 to −1 were calculated, in a supercell of 112 atoms whose images lie 12.4 Å apart. There, at one mean-value k-point, away from Γ, VASP relaxed eleven defect structures with PBEsol, and then, with r²SCAN, the best at each charge that the defect held. A relaxation stops, often at its first step in the second functional, once it is predicted to gain under 4 meV more in the first or 8 meV in the second, and that gain is counted. One that runs out of steps may have up to 50 meV left. The size correction (after Kumagai and Oba) uses a static permittivity of 4.7 to 5.8 by axis.", "Only its likeliest places were calculated, so a lower one may have been missed. Only the nearest neighbours are listed, so longer bonds may be left out. HSE06 often makes so wide a gap too narrow, by a few tenths of an eV or, in the widest, by over 2 eV, so levels may lie further from one edge or both than is given, and one just inside the true gap may be missed. The edges' error also passes into the formation energies of charged states, and of those with a shallow or localised carrier.", "The remaining notes are on the crystal's structure and ground state.", "The gap in r²SCAN is typically 20 to 30% too narrow, by our tests."], "caution": "Some of these results are doubtful; see the notes after them.", "values": {"host_band_gap_eV": 5.87, "stable_charges": [1, -1], "transition_levels": [{"charges": "+1/-1", "above_valence_band_eV": 4.08, "below_conduction_band_eV": 1.79}], "formation_energy_with_fermi_level_at_valence_band_top_eV": {"+1": -1.7, "0": 2.99, "-1": 6.46}, "formation_energy_with_fermi_level_in_mid_gap_eV": 1.24, "growth_for_these_energies": {"favours_the_defect": "most", "chemical_potentials_from_elements_at_0_K_eV": {"H": -0.71}, "in_equilibrium_with": ["H₂ gas at 1000 K and 1 bar"]}}, "structure": {"cell": {"a": 5.201, "b": 9.957, "c": 8.991, "beta": 124.95}, "sites": [["Na", "4e", 0.2007, 0.1164, 0.4841], ["Zn", "4e", 0.3019, 0.6699, 0.5068], ["P", "4e", 0.4202, 0.0983, 0.2195], ["O", "4e", 0.1126, 0.1265, 0.202], ["O", "4e", 0.3055, 0.6441, 0.087], ["O", "4e", 0.4164, 0.1745, 0.0701], ["O", "4e", 0.4724, 0.553, 0.714]], "relaxed_in": "r²SCAN", "starting_structure": "a calculated one from the Materials Project"}, "ground_state": {"method": "r²SCAN", "program": "our DFT code", "energy_above_hull_meV_per_atom": 0, "magnetic_order": "none"}, "notes_on_the_results": {"notes": ["Aligned by the mean electrostatic potential, HSE06's valence-band top lies 0.89 eV below r²SCAN's, and its conduction-band bottom 0.39 eV above r²SCAN's, whose gap is 4.58 eV with the supercell's settings. Unless it is said below, a deep level stays put while those edges move, so its depth changes by that edge's shift.", "The level (+1/−1) takes more than one electron at once (negative U), and there the charge 0 lies 0.61 eV higher.", "At a charge of +1, it has 1 O at 0.99 Å. At a charge of −1, it has 1 Zn at 1.62 Å.", "H₂ is taken as no richer than at 1000 K and 1 bar, and all else is at 0 K. Steam and hydrogen's other gaseous compounds are counted only as solids at 0 K, so in a crystal that hydrogen reduces easily the true formation energy is higher. With the Fermi level less than 1.70 eV above the valence-band top its energy is below zero, so it would form until it had pushed the Fermi level back.", "Another form of this crystal is 1 meV per atom lower, so this one may be unstable to a distortion that this supercell can't hold."]}, "run_times": {"this_property": ["Our DFT code, r²SCAN single point (28 atoms, 24 k-points): 13 s on 4 vCPUs (AMD EPYC).", "Our DFT code, HSE06 single point with band energies (28 atoms, 12 k-points, bands at 2 k-points): 97 s on 16 vCPUs (AMD EPYC).", "Our DFT code, r²SCAN single point with band energies (28 atoms, 72 k-points, bands at 4 k-points): 10 s on 16 vCPUs (AMD EPYC).", "Our DFT code, r²SCAN DFPT Γ-point phonons, permittivity and Born charges with their ground state (28 atoms, 24 k-points, further k-points of its own for the field's response): 45 s on 16 vCPUs (AMD EPYC).", "pydefect, finite-size charge corrections, 11 runs: 2 to 3 s each on 4 vCPUs (AMD EPYC), summing to 27 s.", "Its runs, timed or not, include those on the perfect crystal, and any on an element, but not those behind its hull of competing phases."]}}